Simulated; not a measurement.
{"material": "amorphous Si₄₂Ge₂₇Te₃₁", "nominal_atomic_percent": {"Ge": 27.0, "Si": 42.0, "Te": 31.0}, "how_its_cells_were_made": "A learned potential (a NEP) cooled 6 melts of about 100 atoms (starting temperature 1200 K) at 0.7 K/ps, under 0.3 GPa, and another, PET-MAD, annealed them. VASP, in r²SCAN+rVV10 without spin, then relaxed each glass's atoms and volume at 0 K. The melts were cooled under a load, which was chosen to bring six trial glasses near their measured densities. So fast a quench leaves more disorder than a real glass has, and the composition may really crystallise or unmix.", "cell": "Number 3 of 6. One cell's values scatter about the glass's.", "atoms_in_the_cell": {"Ge": 27, "Si": 42, "Te": 31}, "structure": {"method": "A learned potential's quench, last relaxed in r²SCAN+rVV10 by our DFT code.", "cubic_cell_side_angstrom": 13.824, "positions_angstrom": {"Ge": [[8.63, 3.75, 8.46], [10.21, 4.84, 10.07], [2.87, 7.87, 0.4], [8.83, 8.24, 11.23], [6.98, 8.45, 4.85], [3.44, 12.05, 1.68], [13.74, 3.37, 9.2], [11.97, 6.56, 10.08], [5.9, 9.32, 2.75], [9.62, 3.18, 2.99], [6.76, 13.03, 12.84], [6.79, 7.81, 9.84], [13.55, 2.28, 4.64], [5.07, 0.72, 12.1], [5.52, 2.36, 10.36], [10.36, 5.47, 3.85], [13.44, 12.97, 0.53], [5.98, 5.73, 1.1], [0.87, 0.2, 3.91], [2.4, 5.45, 0.55], [11.18, 0.11, 1.5], [8.15, 6.69, 1.62], [8.75, 13.62, 4.59], [10.34, 12.89, 6.42], [3.37, 10.23, 9.08], [8.91, 0.17, 9.84], [8.78, 10.2, 5.36]], "Si": [[12.06, 11.26, 5.96], [4.06, 5.19, 2.44], [1.66, 1.22, 12.21], [7.12, 12.99, 1.37], [9.26, 12.74, 2.37], [1.72, 13.78, 1.67], [1.02, 3.7, 1.36], [7.97, 9.75, 12.91], [11.95, 2.34, 12.74], [12.6, 3.42, 0.91], [2.38, 1.95, 0.54], [3.1, 13.25, 11.74], [1.86, 2.94, 10.63], [1.08, 13.51, 7.43], [11.79, 2.13, 2.76], [11.08, 1.02, 9.57], [8.91, 13.59, 12.18], [13.58, 1.76, 7.13], [7.17, 5.33, 7.33], [11.71, 3.06, 10.53], [2.0, 9.68, 12.87], [5.94, 10.86, 12.29], [6.49, 3.71, 13.75], [8.25, 6.56, 3.99], [7.75, 9.01, 1.29], [7.37, 1.79, 8.97], [3.56, 6.81, 4.05], [4.77, 2.09, 0.2], [3.65, 11.33, 13.07], [4.9, 7.59, 5.88], [3.66, 8.53, 2.52], [9.98, 1.37, 13.55], [8.72, 3.18, 0.68], [9.97, 2.94, 6.62], [5.71, 11.7, 2.7], [13.32, 0.51, 12.43], [9.01, 5.92, 11.82], [1.26, 3.89, 3.71], [11.78, 5.59, 0.56], [11.33, 1.12, 7.27], [8.46, 2.24, 4.94], [9.52, 5.34, 0.16]], "Te": [[9.66, 10.21, 2.65], [3.43, 2.44, 8.71], [0.07, 11.15, 7.64], [5.95, 1.22, 2.31], [11.98, 7.1, 2.55], [6.87, 4.6, 4.85], [13.23, 6.27, 12.44], [11.17, 9.01, 10.11], [6.44, 12.34, 5.06], [9.97, 11.36, 12.74], [6.79, 4.64, 11.36], [3.65, 3.1, 3.88], [4.72, 5.88, 7.77], [8.51, 7.41, 7.81], [9.09, 11.81, 8.44], [3.15, 4.79, 11.85], [12.87, 12.1, 3.74], [11.53, 4.89, 6.09], [11.31, 8.9, 5.9], [5.97, 10.54, 9.72], [2.01, 10.31, 3.03], [3.33, 9.53, 6.49], [2.0, 8.59, 10.56], [3.16, 13.01, 9.1], [1.21, 6.21, 4.77], [6.36, 1.6, 6.73], [2.8, 13.5, 5.55], [12.64, 13.03, 10.41], [13.45, 10.49, 13.35], [0.25, 5.91, 8.63], [5.16, 7.42, 13.02]]}}, "density": {"method": "The volume that VASP's r²SCAN+rVV10 gave after the learned potential's quench.", "known_error": "It was about 4% under the measured density in 32 chalcogenide glasses and films.", "g_per_cm3": 4.46}, "thermal_conductivity": {"method": "Calculated by the harmonic theory of Allen and Feldman, in r²SCAN+rVV10 without spin, by our plane-wave PAW DFT code. That relaxed the cell's atoms again at its volume, to 0.003 eV/Å, and found its force constants by perturbation theory, at 300 eV and Γ. They were interpolated to 4×4×4 wavevectors. The long-ranged forces of the Born charges are left out in this cell, where the filled and empty levels at that k-point, which may be a defect's, lie within 0.5 eV, and the levels there are smeared by 0.05 eV. A mode's diffusivity sums its couplings to the others by the heat flux, and we gave that sum's delta function a Gaussian's standard deviation of 0.57 meV, which is four spacings of the lower half of the modes. The modes have Bose–Einstein statistics, and the structure is frozen at every temperature. Anharmonicity, the long free paths of sound waves, any electrons' heat and a film's interfaces are left out.", "known_error": "It usually reads low, and it failed its check on changes. For about 35 chalcogenide glasses and films at room temperature, it gave a median of about 0.75 of the measured value, and 0.6 to 1.15 for eight in ten. Most bulk selenides read about 0.7, as did Ge₂Sb₂Te₅, the best-measured film, while one laboratory's films and two Te-rich glasses mostly read high. It followed the changes among bulk Ge–Ga–Se glasses, but among like tellurides it did worse than assuming none. Other temperatures are unchecked, and many such glasses soften or crystallise below 600 K.", "at_300_k_w_per_m_k": 0.199, "along_x_y_and_z_at_300_k_w_per_m_k": [0.209, 0.19, 0.198], "by_temperature_w_per_m_k": {"100 K": 0.164, "150 K": 0.182, "200 K": 0.191, "250 K": 0.196, "300 K": 0.199, "400 K": 0.202, "500 K": 0.204, "600 K": 0.205}}, "run_times": ["r²SCAN+rVV10 relaxation, perturbation theory and Allen–Feldman sums in our DFT code (100 atoms): 631 s on 16 vCPUs (AMD EPYC)."]}